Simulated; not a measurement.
{"pair": "Sb–Hg", "atomic_numbers": [51, 80], "series": ["Short-range repulsion between Sb and another atom", "Short-range repulsion between Hg and another atom"], "about": "The energy of two neutral atoms as they're pushed together, over that of the separate atoms in the same method. It sets how an ion scatters and slows in plasma etching, sputtering and implantation. Each value is that of the lowest electronic state found with the nuclei at rest. A real collision can be too fast to stay in that state, and can eject electrons, and in a solid the neighbours change the last few eV.", "method": "All-electron calculations in PySCF, spin-unrestricted, with scalar relativity (spin-free X2C), Gaussian nuclei, density fitting and no spin–orbit coupling. The basis is Dyall's uncontracted all-electron triple-zeta one, to which we added even-tempered diffuse functions, and d and f functions in its gaps. It has no counterpoise correction. Of the functionals, r²SCAN is the main one, and only ωB97M-V has a term for dispersion.", "search": "At each distance r²SCAN searched the spins and the numbers of filled σ, π, δ and φ orbitals, in the like double-zeta basis, with real orbitals and the symmetry C2v. It moved one electron at a time, tried the neighbouring distances' configurations and orbitals, and tried opposite spins on the two atoms. The other methods ranked up to twelve of its configurations within 2 eV of its lowest, in that basis. Its own lowest few and each of theirs were then run in the triple-zeta basis, where each method gives its lowest. They all start from r²SCAN's orbitals, so they can miss a state that it puts higher or lacks, as where Hartree–Fock would part the two spins further, or slide into another of the same symmetry. No solution's stability was tested, so one may be a saddle point, and too high. For each free atom, up to eight within 2 eV were run in every method. A d-block atom was also run from every high-spin filling of its s and d orbitals, and of their hybrids. Under about 100 eV, Hartree–Fock then made a like search of its own for the pair, and gives the lower of its two results. MP2 and CCSD(T) weren't run on that search's states.", "correlated_methods": "CCSD(T) is unrestricted MP2 in the triple-zeta basis, plus the difference between CCSD(T) and MP2 in the double-zeta one, without its highest empty orbitals. For the pair it's the lowest over the configurations that are lowest in r²SCAN, ωB97M-V or MP2. A run with an amplitude over 0.6 has broken down, and isn't counted, for the pair or for an atom. CCSD(T) also needs the same Hartree–Fock determinant in both bases. So under 100 eV it isn't given where a jump in the difference between their MP2 correlation energies suggests otherwise, as at about 0.2% of points. MP2 and CCSD(T) correlate the outer 27 of the 131 electrons, and are given only at distances where a gap still lies between those and the rest. In MP2 tests of four heavy pairs that freeze shallow shells, that raised the repulsion by up to 4% at 20 to 110 eV, and by up to 16% at a few eV.", "formulas": "ZBL, Kr–C and Molière aren't calculations of this pair. They're the general screened Coulomb formulas that simulators of sputtering and implantation use, with the last two on Firsov's screening length, as in SDTrimSP's manual (Mutzke et al., report IPP 2019-02).", "numerical_checks": "A sample of 89 pairs was searched again, about twice as widely. Atoms with open d shells are the hardest to search, and there is one such atom in 39 of those pairs, and two in 14. Of the sample's 1845 distances, the second search was over 0.05 eV lower at 5 (at worst by 0.08 eV, for Mg–La at 2.2 Å, or 4% of its energy of 2.11 eV), and the first at 4 (at worst by 0.12 eV, for Br–Zr at 2 Å, or 7.1% of its energy of -1.67 eV). At 24 test geometries of 12 pairs, a much finer grid, exact integrals on the same density, and dropping fewer nearly dependent functions each moved r²SCAN's repulsion by at most 0.004 eV, and at most 0.7%.", "lab_check": "This sort of pair hasn't been checked against measurements, which we have only for pairs of noble gases. Pairs of noble gases missed our check against 26 curves of 14 pairs, which were fitted to the scattering of fast beams between 1954 and 1974, and mostly come from one review (Leonas, Sov. Phys. Usp. 15, 266 (1973)). At the middles of those curves, from 0.4 to 78 eV, r²SCAN's closest approach is off by a mean 5.4% (the mark was 5%, the signed mean is +3.7% and the worst 13%), CCSD(T)'s by 5.4% and the ZBL formula's by 9.7%. In its changes between pairs, of a mean 0.61 Å, r²SCAN is off by 21% (the mark was a third), with the right sign in 219 of the 222 over 0.1 Å.", "free_atoms_in_r²SCAN": {"Sb": {"spin": 3, "highest_filled_level_eV": -5.83}, "Hg": {"spin": 0, "highest_filled_level_eV": -7.01}}, "energies_eV": [{"distance_Å": 0.4, "r²SCAN": 8794.9, "LDA": 8772.0, "PBE0": 8788.9, "ωB97M-V": 8793.7, "Hartree–Fock": 8805.1, "ZBL": 9676.7, "Kr–C": 8359.3, "Molière": 10168.4}, {"distance_Å": 0.45, "r²SCAN": 6150.1, "LDA": 6130.9, "PBE0": 6145.8, "ωB97M-V": 6149.7, "Hartree–Fock": 6160.7, "ZBL": 6808.7, "Kr–C": 5803.0, "Molière": 7331.3}, {"distance_Å": 0.5, "r²SCAN": 4456.2, "LDA": 4439.6, "PBE0": 4453.1, "ωB97M-V": 4456.7, "Hartree–Fock": 4468.3, "ZBL": 4901.0, "Kr–C": 4120.5, "Molière": 5364.9}, {"distance_Å": 0.6, "r²SCAN": 2506.9, "LDA": 2493.8, "PBE0": 2505.1, "ωB97M-V": 2508.2, "Hartree–Fock": 2520.5, "ZBL": 2677.1, "Kr–C": 2191.1, "Molière": 2965.6}, {"distance_Å": 0.7, "r²SCAN": 1453.9, "LDA": 1443.2, "PBE0": 1452.8, "ωB97M-V": 1455.4, "Hartree–Fock": 1467.1, "ZBL": 1541.7, "Kr–C": 1228.6, "Molière": 1689.1}, {"distance_Å": 0.8, "r²SCAN": 870.6, "LDA": 862.5, "PBE0": 869.9, "ωB97M-V": 871.8, "Hartree–Fock": 880.3, "ZBL": 923.8, "Kr–C": 715.2, "Molière": 982.5}, {"distance_Å": 0.9, "r²SCAN": 542.9, "LDA": 536.5, "PBE0": 542.3, "ωB97M-V": 543.7, "Hartree–Fock": 550.2, "MP2": 546.0, "CCSD(T)": 547.2, "ZBL": 571.5, "Kr–C": 427.5, "Molière": 580.7}, {"distance_Å": 1.0, "r²SCAN": 346.7, "LDA": 341.5, "PBE0": 346.5, "ωB97M-V": 347.6, "Hartree–Fock": 353.8, "MP2": 348.9, "CCSD(T)": 350.2, "ZBL": 363.2, "Kr–C": 260.6, "Molière": 347.5}, {"distance_Å": 1.1, "r²SCAN": 223.5, "LDA": 219.3, "PBE0": 223.3, "ωB97M-V": 224.1, "Hartree–Fock": 229.1, "MP2": 224.5, "CCSD(T)": 225.8, "ZBL": 236.3, "Kr–C": 161.2, "Molière": 210.1}, {"distance_Å": 1.2, "r²SCAN": 145.1, "LDA": 141.7, "PBE0": 145.0, "ωB97M-V": 145.5, "Hartree–Fock": 149.3, "MP2": 145.5, "CCSD(T)": 146.5, "ZBL": 157.1, "Kr–C": 100.8, "Molière": 128.1}, {"distance_Å": 1.3, "r²SCAN": 94.12, "LDA": 91.3, "PBE0": 94.07, "ωB97M-V": 94.48, "Hartree–Fock": 97.62, "MP2": 94.01, "CCSD(T)": 94.92, "ZBL": 106.5, "Kr–C": 63.56, "Molière": 78.6}, {"distance_Å": 1.4, "r²SCAN": 61.22, "LDA": 58.9, "PBE0": 61.25, "ωB97M-V": 61.54, "Hartree–Fock": 64.2, "MP2": 60.94, "CCSD(T)": 61.75, "ZBL": 73.42, "Kr–C": 40.37, "Molière": 48.53}, {"distance_Å": 1.5, "r²SCAN": 39.98, "LDA": 38.01, "PBE0": 40.07, "ωB97M-V": 40.27, "Hartree–Fock": 42.64, "MP2": 39.64, "CCSD(T)": 40.37, "ZBL": 51.44, "Kr–C": 25.79, "Molière": 30.12}, {"distance_Å": 1.6, "r²SCAN": 26.14, "LDA": 24.43, "PBE0": 26.26, "ωB97M-V": 26.41, "Hartree–Fock": 28.59, "MP2": 25.82, "CCSD(T)": 26.47, "ZBL": 36.55, "Kr–C": 16.56, "Molière": 18.78}, {"distance_Å": 1.8, "r²SCAN": 11.07, "LDA": 9.731, "PBE0": 11.21, "ωB97M-V": 11.3, "Hartree–Fock": 13.23, "MP2": 10.9, "CCSD(T)": 11.38, "ZBL": 19.12, "Kr–C": 6.904, "Molière": 7.38}, {"distance_Å": 2.0, "r²SCAN": 4.556, "LDA": 3.46, "PBE0": 4.677, "ωB97M-V": 4.728, "Hartree–Fock": 6.448, "MP2": 4.542, "CCSD(T)": 4.868, "ZBL": 10.4, "Kr–C": 2.916, "Molière": 2.937}, {"distance_Å": 2.2, "r²SCAN": 1.829, "LDA": 0.912, "PBE0": 1.918, "ωB97M-V": 1.948, "Hartree–Fock": 3.144, "MP2": 1.942, "CCSD(T)": 2.132, "ZBL": 5.814, "Kr–C": 1.244, "Molière": 1.18}, {"distance_Å": 2.4, "r²SCAN": 0.691, "LDA": 0.027, "PBE0": 0.833, "ωB97M-V": 0.878, "Hartree–Fock": 1.555, "MP2": 1.025, "CCSD(T)": 1.071, "ZBL": 3.321, "Kr–C": 0.535, "Molière": 0.478}, {"distance_Å": 2.6, "r²SCAN": 0.106, "LDA": -0.264, "PBE0": 0.225, "ωB97M-V": 0.277, "Hartree–Fock": 0.838, "MP2": 0.493, "CCSD(T)": 0.441, "ZBL": 1.926, "Kr–C": 0.232, "Molière": 0.195}, {"distance_Å": 2.8, "r²SCAN": -0.106, "LDA": -0.412, "PBE0": -0.011, "ωB97M-V": 0.04, "Hartree–Fock": 0.516, "MP2": 0.224, "CCSD(T)": 0.173, "ZBL": 1.131, "Kr–C": 0.101, "Molière": 0.08}, {"distance_Å": 3.0, "r²SCAN": -0.158, "LDA": -0.414, "PBE0": -0.086, "ωB97M-V": -0.044, "Hartree–Fock": 0.354, "MP2": 0.084, "CCSD(T)": 0.058, "ZBL": 0.669, "Kr–C": 0.044, "Molière": 0.033}], "closest_approach": {"about": "The turning point of a head-on collision with that energy in the centre-of-mass frame, by interpolating each method's energies.", "values": [{"energy_eV": 1, "distance_Å": {"r²SCAN": 2.33, "LDA": 2.188, "PBE0": 2.36, "ωB97M-V": 2.37, "Hartree–Fock": 2.538, "MP2": 2.407, "CCSD(T)": 2.417, "ZBL": 2.847, "Kr–C": 2.252, "Molière": 2.237}, "formulas'_errors_in_%_of_r²SCAN's_distance": {"ZBL": 22.1, "Kr–C": -3.4, "Molière": -4.0}, "of_the_methods_but_Hartree–Fock": {"spread_in_%_of_r²SCAN's_distance": 9.9, "against_ZBL": "all stop the atoms closer together"}}, {"energy_eV": 3, "distance_Å": {"r²SCAN": 2.092, "LDA": 2.025, "PBE0": 2.099, "ωB97M-V": 2.101, "Hartree–Fock": 2.213, "MP2": 2.094, "CCSD(T)": 2.114, "ZBL": 2.437, "Kr–C": 1.993, "Molière": 1.995}, "formulas'_errors_in_%_of_r²SCAN's_distance": {"ZBL": 16.5, "Kr–C": -4.7, "Molière": -4.6}, "of_the_methods_but_Hartree–Fock": {"spread_in_%_of_r²SCAN's_distance": 4.3, "against_ZBL": "all stop the atoms closer together"}}, {"energy_eV": 10, "distance_Å": {"r²SCAN": 1.823, "LDA": 1.794, "PBE0": 1.827, "ωB97M-V": 1.828, "Hartree–Fock": 1.877, "MP2": 1.82, "CCSD(T)": 1.831, "ZBL": 2.013, "Kr–C": 1.715, "Molière": 1.735}, "formulas'_errors_in_%_of_r²SCAN's_distance": {"ZBL": 10.4, "Kr–C": -6.0, "Molière": -4.9}, "of_the_methods_but_Hartree–Fock": {"spread_in_%_of_r²SCAN's_distance": 2.0, "against_ZBL": "all stop the atoms closer together"}}, {"energy_eV": 30, "distance_Å": {"r²SCAN": 1.568, "LDA": 1.554, "PBE0": 1.569, "ωB97M-V": 1.57, "Hartree–Fock": 1.588, "MP2": 1.565, "CCSD(T)": 1.57, "ZBL": 1.66, "Kr–C": 1.466, "Molière": 1.501}, "formulas'_errors_in_%_of_r²SCAN's_distance": {"ZBL": 5.9, "Kr–C": -6.5, "Molière": -4.3}, "of_the_methods_but_Hartree–Fock": {"spread_in_%_of_r²SCAN's_distance": 1.1, "against_ZBL": "all stop the atoms closer together"}}, {"energy_eV": 100, "distance_Å": {"r²SCAN": 1.286, "LDA": 1.279, "PBE0": 1.286, "ωB97M-V": 1.287, "Hartree–Fock": 1.294, "MP2": 1.286, "CCSD(T)": 1.288, "ZBL": 1.317, "Kr–C": 1.202, "Molière": 1.25}, "formulas'_errors_in_%_of_r²SCAN's_distance": {"ZBL": 2.4, "Kr–C": -6.6, "Molière": -2.8}, "of_the_methods_but_Hartree–Fock": {"spread_in_%_of_r²SCAN's_distance": 0.7, "against_ZBL": "all stop the atoms closer together"}}, {"energy_eV": 300, "distance_Å": {"r²SCAN": 1.033, "LDA": 1.029, "PBE0": 1.033, "ωB97M-V": 1.033, "Hartree–Fock": 1.038, "MP2": 1.034, "CCSD(T)": 1.035, "ZBL": 1.044, "Kr–C": 0.971, "Molière": 1.029}, "formulas'_errors_in_%_of_r²SCAN's_distance": {"ZBL": 1.1, "Kr–C": -6.0, "Molière": -0.4}, "of_the_methods_but_Hartree–Fock": {"spread_in_%_of_r²SCAN's_distance": 0.6, "against_ZBL": "all stop the atoms closer together"}}, {"energy_eV": 1000, "distance_Å": {"r²SCAN": 0.772, "LDA": 0.77, "PBE0": 0.772, "ωB97M-V": 0.772, "Hartree–Fock": 0.774, "ZBL": 0.784, "Kr–C": 0.737, "Molière": 0.797}, "formulas'_errors_in_%_of_r²SCAN's_distance": {"ZBL": 1.5, "Kr–C": -4.5, "Molière": 3.2}, "of_the_methods_but_Hartree–Fock": {"spread_in_%_of_r²SCAN's_distance": 0.3, "against_ZBL": "all stop the atoms closer together"}}, {"energy_eV": 3000, "distance_Å": {"r²SCAN": 0.568, "LDA": 0.567, "PBE0": 0.568, "ωB97M-V": 0.568, "Hartree–Fock": 0.569, "ZBL": 0.58, "Kr–C": 0.549, "Molière": 0.598}, "formulas'_errors_in_%_of_r²SCAN's_distance": {"ZBL": 2.2, "Kr–C": -3.3, "Molière": 5.3}, "of_the_methods_but_Hartree–Fock": {"spread_in_%_of_r²SCAN's_distance": 0.2, "against_ZBL": "all stop the atoms closer together"}}]}, "momentum_transfer_cross_section": {"about": "The classical scattering integral of 1 − cos θ over the impact area, at that energy in the centre-of-mass frame, by our own quadrature. A calculated curve counts only where it's positive, so the pair's attraction is left out. The nuclear stopping is the energy that the moving atom loses to one at rest, integrated over the impact area, and so is that area times half its loss in a head-on collision. It's for the elements' mean masses, and leaves out electronic stopping.", "values": [{"energy_eV": 100, "area_Å²": {"r²SCAN": 5.86, "LDA": 5.8, "PBE0": 5.86, "ωB97M-V": 5.87, "Hartree–Fock": 5.93, "MP2": 5.84, "CCSD(T)": 5.87, "ZBL": 6.24, "Kr–C": 5.1, "Molière": 5.46}, "formulas'_errors_in_%_of_r²SCAN's_area": {"ZBL": 6.5, "Kr–C": -12.9, "Molière": -6.8}, "nuclear_stopping": {"Sb on Hg": {"energy_in_the_laboratory_eV": 161, "eV_Å²": {"r²SCAN": 443.0, "ZBL": 471.0}}, "Hg on Sb": {"energy_in_the_laboratory_eV": 265, "eV_Å²": {"r²SCAN": 729.0, "ZBL": 776.0}}}}, {"energy_eV": 300, "area_Å²": {"r²SCAN": 3.9, "LDA": 3.87, "PBE0": 3.89, "ωB97M-V": 3.9, "Hartree–Fock": 3.93, "MP2": 3.9, "CCSD(T)": 3.91, "ZBL": 3.98, "Kr–C": 3.42, "Molière": 3.78}, "formulas'_errors_in_%_of_r²SCAN's_area": {"ZBL": 2.3, "Kr–C": -12.3, "Molière": -3.0}, "nuclear_stopping": {"Sb on Hg": {"energy_in_the_laboratory_eV": 482, "eV_Å²": {"r²SCAN": 883.0, "ZBL": 903.0}}, "Hg on Sb": {"energy_in_the_laboratory_eV": 794, "eV_Å²": {"r²SCAN": 1450.0, "ZBL": 1490.0}}}}, {"energy_eV": 1000, "area_Å²": {"r²SCAN": 2.26, "LDA": 2.25, "PBE0": 2.26, "ωB97M-V": 2.26, "Hartree–Fock": 2.27, "ZBL": 2.31, "Kr–C": 2.04, "Molière": 2.35}, "formulas'_errors_in_%_of_r²SCAN's_area": {"ZBL": 2.2, "Kr–C": -9.9, "Molière": 3.8}, "nuclear_stopping": {"Sb on Hg": {"energy_in_the_laboratory_eV": 1607, "eV_Å²": {"r²SCAN": 1710.0, "ZBL": 1740.0}}, "Hg on Sb": {"energy_in_the_laboratory_eV": 2647, "eV_Å²": {"r²SCAN": 2810.0, "ZBL": 2870.0}}}}, {"energy_eV": 3000, "area_Å²": {"r²SCAN": 1.27, "LDA": 1.26, "PBE0": 1.27, "ωB97M-V": 1.27, "Hartree–Fock": 1.27, "ZBL": 1.31, "Kr–C": 1.17, "Molière": 1.38}, "formulas'_errors_in_%_of_r²SCAN's_area": {"ZBL": 3.3, "Kr–C": -7.8, "Molière": 9.1}, "nuclear_stopping": {"Sb on Hg": {"energy_in_the_laboratory_eV": 4821, "eV_Å²": {"r²SCAN": 2870.0, "ZBL": 2970.0}}, "Hg on Sb": {"energy_in_the_laboratory_eV": 7942, "eV_Å²": {"r²SCAN": 4730.0, "ZBL": 4890.0}}}}]}, "electronic_states": {"about": "In r²SCAN. The screening is the energy as a share of the bare nuclei's repulsion. The spin is the excess of electrons with one spin over those with the other, or 2S. Where S² is well over S(S + 1), the determinant mixes several spin states, and its spin needn't be the true ground state's. Other methods' spins are given where their lowest configuration's differs. A dipole is positive if the second atom's end is. The next configuration's energy is over the lowest's, and is given only where one that was run lies within 1 eV. It has to differ in its numbers of σ, π, δ or φ electrons, or of doubly filled orbitals.", "values": [{"distance_Å": 0.4, "screening": 0.0599, "electrons": "46 σ, 53 π, 24 δ, 8 φ", "spin": 1, "S²": 0.77, "highest_filled_level_eV": -3.94, "dipole_D": -0.48, "next_configuration_eV": 0.58, "starts_tried": 13}, {"distance_Å": 0.45, "screening": 0.0471, "electrons": "46 σ, 53 π, 24 δ, 8 φ", "spin": 1, "S²": 0.76, "highest_filled_level_eV": -2.88, "dipole_D": -0.7, "starts_tried": 10}, {"distance_Å": 0.5, "screening": 0.0379, "electrons": "46 σ, 53 π, 24 δ, 8 φ", "spin": 1, "S²": 0.76, "highest_filled_level_eV": -2.65, "dipole_D": -0.75, "next_configuration_eV": 0.27, "starts_tried": 11}, {"distance_Å": 0.6, "screening": 0.0256, "electrons": "46 σ, 53 π, 25 δ, 7 φ", "spin": 3, "S²": 3.76, "highest_filled_level_eV": -2.85, "dipole_D": -0.17, "next_configuration_eV": 0.82, "starts_tried": 28}, {"distance_Å": 0.7, "screening": 0.0173, "electrons": "46 σ, 56 π, 25 δ, 4 φ", "spin": 1, "S²": 0.76, "highest_filled_level_eV": -2.37, "dipole_D": -1.37, "next_configuration_eV": 0.75, "starts_tried": 13}, {"distance_Å": 0.8, "screening": 0.0119, "electrons": "46 σ, 57 π, 24 δ, 4 φ", "spin": 1, "S²": 0.75, "highest_filled_level_eV": -1.73, "dipole_D": 0.59, "next_configuration_eV": 0.08, "starts_tried": 10}, {"distance_Å": 0.9, "screening": 0.00832, "electrons": "47 σ, 56 π, 24 δ, 4 φ", "spin": 1, "S²": 0.75, "highest_filled_level_eV": -1.66, "dipole_D": 1.6, "next_configuration_eV": 0.46, "starts_tried": 8}, {"distance_Å": 1.0, "screening": 0.0059, "electrons": "47 σ, 56 π, 24 δ, 4 φ", "spin": 1, "S²": 0.75, "highest_filled_level_eV": -2.69, "dipole_D": -2.19, "starts_tried": 7}, {"distance_Å": 1.1, "screening": 0.00418, "electrons": "47 σ, 56 π, 24 δ, 4 φ", "spin": 1, "S²": 0.75, "highest_filled_level_eV": -5.72, "dipole_D": -0.9, "starts_tried": 7}, {"distance_Å": 1.2, "screening": 0.00296, "electrons": "47 σ, 56 π, 24 δ, 4 φ", "spin": 1, "S²": 0.76, "highest_filled_level_eV": -6.06, "dipole_D": -0.29, "next_configuration_eV": 0.44, "starts_tried": 6}, {"distance_Å": 1.3, "screening": 0.00208, "electrons": "48 σ, 55 π, 24 δ, 4 φ", "spin": 1, "S²": 0.76, "highest_filled_level_eV": -5.69, "dipole_D": -0.15, "next_configuration_eV": 0.89, "starts_tried": 6}, {"distance_Å": 1.4, "screening": 0.00146, "electrons": "48 σ, 55 π, 24 δ, 4 φ", "spin": 1, "S²": 0.76, "highest_filled_level_eV": -5.39, "dipole_D": 0.36, "starts_tried": 8}, {"distance_Å": 1.5, "screening": 0.00102, "electrons": "48 σ, 55 π, 24 δ, 4 φ", "spin": 1, "S²": 0.76, "highest_filled_level_eV": -5.18, "dipole_D": 0.74, "starts_tried": 9}, {"distance_Å": 1.6, "screening": 0.000712, "electrons": "48 σ, 55 π, 24 δ, 4 φ", "spin": 1, "S²": 0.76, "highest_filled_level_eV": -5.04, "dipole_D": 1.03, "starts_tried": 10}, {"distance_Å": 1.8, "screening": 0.000339, "electrons": "48 σ, 55 π, 24 δ, 4 φ", "spin": 1, "S²": 0.76, "highest_filled_level_eV": -4.83, "dipole_D": 1.48, "starts_tried": 10}, {"distance_Å": 2.0, "screening": 0.000155, "electrons": "48 σ, 55 π, 24 δ, 4 φ", "spin": 1, "S²": 0.76, "highest_filled_level_eV": -4.67, "dipole_D": 1.81, "next_configuration_eV": 0.73, "starts_tried": 11}, {"distance_Å": 2.2, "screening": 6.85e-05, "electrons": "48 σ, 55 π, 24 δ, 4 φ", "spin": 1, "S²": 0.76, "highest_filled_level_eV": -4.53, "dipole_D": 2.08, "spin_in_other_methods": {"Hartree–Fock": 3}, "next_configuration_eV": 0.27, "starts_tried": 13}, {"distance_Å": 2.4, "screening": 2.82e-05, "electrons": "49 σ, 54 π, 24 δ, 4 φ", "spin": 3, "S²": 3.76, "highest_filled_level_eV": -4.44, "dipole_D": -0.36, "spin_in_other_methods": {"LDA": 1, "ωB97M-V": 1, "MP2": 1}, "next_configuration_eV": 0.12, "starts_tried": 14}, {"distance_Å": 2.6, "screening": 4.68e-06, "electrons": "49 σ, 54 π, 24 δ, 4 φ", "spin": 3, "S²": 3.76, "highest_filled_level_eV": -4.65, "dipole_D": -0.2, "next_configuration_eV": 0.46, "starts_tried": 12}, {"distance_Å": 2.8, "screening": -5.04e-06, "electrons": "49 σ, 54 π, 24 δ, 4 φ", "spin": 3, "S²": 3.76, "highest_filled_level_eV": -4.85, "dipole_D": -0.08, "next_configuration_eV": 0.74, "starts_tried": 12}, {"distance_Å": 3.0, "screening": -8.05e-06, "electrons": "49 σ, 54 π, 24 δ, 4 φ", "spin": 3, "S²": 3.76, "highest_filled_level_eV": -5.04, "dipole_D": -0.01, "starts_tried": 10}]}, "convergence_with_the_basis": [{"distance_Å": 0.6, "r²SCAN_eV": {"double_zeta": 2545.5, "triple_zeta": 2506.9, "quadruple_zeta": 2494.0}, "triple_over_quadruple_in_%": 0.5}, {"distance_Å": 1.0, "r²SCAN_eV": {"double_zeta": 353.0, "triple_zeta": 346.7, "quadruple_zeta": 344.9}, "triple_over_quadruple_in_%": 0.5}, {"distance_Å": 1.6, "r²SCAN_eV": {"double_zeta": 26.71, "triple_zeta": 26.14, "quadruple_zeta": 25.98}, "triple_over_quadruple_in_%": 0.6}, {"distance_Å": 2.2, "r²SCAN_eV": {"double_zeta": 1.967, "triple_zeta": 1.829, "quadruple_zeta": 1.796}, "triple_over_quadruple_in_%": 1.8}], "against_VASP": {"about": "How close VASP's PAW files can come. These are other runs than those above: r²SCAN without spin and with Fermi smearing of 0.3 eV, for the pair and its atoms, so that both codes treat spin and occupations alike. The values are free energies. VASP had its PBE-made files, a cubic box of 11 Å and the stated cutoff. Its error is against PySCF with all electrons, and includes those of its frozen cores, its overlapping spheres, its cutoff and its box, and that of PySCF's basis. The box's reached 3.5% in tests with Cs, at 3 eV. VASP's error is given as a percentage only where the all-electron repulsion is over 3 eV. A null is a run that didn't converge or finish, as VASP's may not where its spheres overlap far.", "values": [{"distance_Å": 1.1, "all_electrons_eV": 222.9, "VASP_eV": {"Sb and Hg at 400 eV": 83.27, "Sb_sv_GW and Hg_sv_GW at 900 eV": 225.3}, "error_in_%": {"Sb and Hg at 400 eV": -62.6, "Sb_sv_GW and Hg_sv_GW at 900 eV": 1.1}}, {"distance_Å": 1.2, "all_electrons_eV": 144.1, "VASP_eV": {"Sb and Hg at 400 eV": 65.14, "Sb_sv_GW and Hg_sv_GW at 900 eV": 145.6}, "error_in_%": {"Sb and Hg at 400 eV": -54.8, "Sb_sv_GW and Hg_sv_GW at 900 eV": 1.0}}, {"distance_Å": 1.3, "all_electrons_eV": 93.03, "VASP_eV": {"Sb and Hg at 400 eV": 50.97, "Sb_sv_GW and Hg_sv_GW at 900 eV": 94.61}, "error_in_%": {"Sb and Hg at 400 eV": -45.2, "Sb_sv_GW and Hg_sv_GW at 900 eV": 1.7}}, {"distance_Å": 1.4, "all_electrons_eV": 60.14, "VASP_eV": {"Sb and Hg at 400 eV": 39.19, "Sb_sv_GW and Hg_sv_GW at 900 eV": 61.31}, "error_in_%": {"Sb and Hg at 400 eV": -34.8, "Sb_sv_GW and Hg_sv_GW at 900 eV": 1.9}}, {"distance_Å": 1.5, "all_electrons_eV": 38.9, "VASP_eV": {"Sb and Hg at 400 eV": 29.22, "Sb_sv_GW and Hg_sv_GW at 900 eV": 39.45}, "error_in_%": {"Sb and Hg at 400 eV": -24.9, "Sb_sv_GW and Hg_sv_GW at 900 eV": 1.4}}, {"distance_Å": 1.6, "all_electrons_eV": 25.06, "VASP_eV": {"Sb and Hg at 400 eV": 20.97, "Sb_sv_GW and Hg_sv_GW at 900 eV": 25.24}, "error_in_%": {"Sb and Hg at 400 eV": -16.3, "Sb_sv_GW and Hg_sv_GW at 900 eV": 0.7}}, {"distance_Å": 1.8, "all_electrons_eV": 9.991, "VASP_eV": {"Sb and Hg at 400 eV": 9.53, "Sb_sv_GW and Hg_sv_GW at 900 eV": 10.02}, "error_in_%": {"Sb and Hg at 400 eV": -4.6, "Sb_sv_GW and Hg_sv_GW at 900 eV": 0.3}}, {"distance_Å": 2.0, "all_electrons_eV": 3.478, "VASP_eV": {"Sb and Hg at 400 eV": 3.512, "Sb_sv_GW and Hg_sv_GW at 900 eV": 3.485}, "error_in_%": {"Sb and Hg at 400 eV": 1.0, "Sb_sv_GW and Hg_sv_GW at 900 eV": 0.2}}, {"distance_Å": 2.2, "all_electrons_eV": 0.746, "VASP_eV": {"Sb and Hg at 400 eV": 0.799, "Sb_sv_GW and Hg_sv_GW at 900 eV": 0.755}}, {"distance_Å": 2.4, "all_electrons_eV": -0.306, "VASP_eV": {"Sb and Hg at 400 eV": -0.268, "Sb_sv_GW and Hg_sv_GW at 900 eV": -0.293}}]}, "run_times": ["a free atom's levels in PySCF, in r²SCAN and then Hartree–Fock, to choose its frozen core, 2 runs (1 atoms): 8 to 17 s each on 16 vCPUs (AMD EPYC).", "all-electron runs of a free atom in PySCF: a search of its configurations in r²SCAN, and then LDA, PBE0, ωB97M-V, Hartree–Fock, MP2 and CCSD(T), 2 runs (1 atoms): 48 to 137 s each on 16 vCPUs (AMD EPYC, Intel Xeon).", "all-electron runs of the pair at each distance in PySCF: a search of its configurations in r²SCAN, and then LDA, PBE0, ωB97M-V, Hartree–Fock, MP2 and CCSD(T) (2 atoms): 5,316 s on 32 vCPUs (AMD EPYC).", "a search of the pair's configurations, in all-electron Hartree–Fock in PySCF (2 atoms): 2,278 s on 32 vCPUs (Intel Xeon).", "all-electron r²SCAN single points without spin in PySCF, of the pair and its atoms (2 atoms): 404 s on 16 vCPUs (Intel Xeon)."]}